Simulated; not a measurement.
{"formula": "SrSiN2", "space_group": "Cmce", "property": "effective masses", "method": {"name": "r²SCAN without spin–orbit coupling or phonons, as the bare bands' conductivity masses, averaged over each edge's carriers at 300 K", "program": "The DFT code and BoltzTraP2 26.3.1", "known_error": "In our tests against HSE06 with spin–orbit coupling, r²SCAN's mean masses were 8% off for the electrons of 12 semiconductors and 13% off for the holes of nine, which were mostly too light."}, "notes": ["A carrier's mass is the harmonic mean over directions.", "The distance to the next band is the least at one k-point, among the states within 0.1 eV of the edge.", "Coordinates of k are in the reciprocal axes of the conventional cell.", "The remaining notes are on the crystal's structure and ground state.", "A measured crystal that otherwise matches it is reported with a distortion to a lower symmetry, which the calculated one lacks.", "The gap in r²SCAN is typically 20 to 30% too narrow, by our tests."], "values": {"electron_mass_mₑ": 0.7, "electron_masses_by_direction_mₑ": {"along b": 0.57, "along c": 0.72, "along a": 0.89}, "electron_density_of_states_mass_mₑ": 0.71, "effective_density_of_conduction_states_at_300_K_per_cm3": 1.5e+19, "conduction_bottom_at": "Γ", "distance_to_the_next_conduction_band_eV": 0.42, "hole_mass_mₑ": 0.97, "hole_masses_by_direction_mₑ": {"along c": 0.67, "along a": 0.68, "along b": 7.3}, "hole_density_of_states_mass_mₑ": 1.4, "effective_density_of_valence_states_at_300_K_per_cm3": 4e+19, "valence_top_at": "zone-boundary point k = (0, 1, 0)", "distance_to_the_next_valence_band_eV": 0.12}, "structure": {"cell": {"a": 5.497, "b": 11.045, "c": 7.234}, "sites": [["Sr", "8f", 0, 0.1694, 0.0677], ["Si", "8f", 0, 0.0549, 0.6412], ["N", "8e", 0.25, 0.387, 0.25], ["N", "8f", 0, 0.102, 0.4071]], "relaxed_in": "r²SCAN", "starting_structure": "a calculated one from the Open Quantum Materials Database"}, "ground_state": {"method": "r²SCAN", "program": "dft", "energy_above_hull_meV_per_atom": 0, "magnetic_order": "none"}, "run_times": {"this_property": ["r²SCAN single point with band energies (16 atoms, 48 k-points, bands at 56 k-points): 25 s on 4 vCPUs (Intel Xeon).", "r²SCAN single point with band energies, 5 runs (16 atoms, 48 k-points): from 9 s (bands at 73 k-points) to 26 s (bands at 253 k-points) on 16 vCPUs (Intel Xeon), summing to 84 s.", "BoltzTraP2, band interpolation and Boltzmann transport (16 atoms, 4 bands, 551 irreducible k-points): 21 s on 4 vCPUs (AMD EPYC).", "Together these used 25 vCPU-minutes."]}}